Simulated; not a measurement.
{"formula": "C7H11ClCuN2O", "space_group": "P-1", "property": "refractive index and optical absorption", "method": {"name": "r²SCAN+rVV10 by independent particles, moved to HSE06's gap, without excitons, local fields, phonons or spin–orbit coupling", "program": "dft", "known_error": "We have no test on magnets, and in our tests on 54 other crystals with direct gaps over 1.2 eV, it missed the refractive index measured below the gap by 3% on average."}, "notes": ["The onsets share the error of HSE06's gap. In our tests on nine magnetic oxides of copper, HSE06's gap was always wider than the measured one, by 1.4 eV on average.", "Coordinates of k are in the reciprocal axes of the conventional cell.", "The remaining notes are on the crystal's structure and ground state.", "r²SCAN binds monovalent Cu in oxides too weakly against divalent Cu and the metal, by about 0.1 eV for each Cu atom in our test against measurement. So it makes Cu₂O unstable against CuO and Cu, though the real one is stable. r²SCAN binds monovalent Cu in halides too weakly against divalent Cu and the metal, by 0.3 to 0.5 eV for each Cu atom in our tests against measurement. So it makes the real CuCl, CuBr and CuI unstable, and halides with less Cu too stable.", "Without a U, the gap in r²SCAN+rVV10 of a compound with moments on an open d shell can be several times too narrow.", "r²SCAN+rVV10 can choose the wrong magnetic order, or give one to a crystal that really has none."], "caution": "Some of these results are doubtful; see the notes after them.", "values": {"refractive_index_at_long_wavelengths": 1.71, "electronic_permittivity": 2.91, "refractive_index_at_589_nm": 1.74, "refractive_index_at_589_nm_by_polarisation": {"at 14° from a": 1.6, "at 48° from b": 1.78, "at 35° from c": 1.83}, "birefringence_at_long_wavelengths": 0.203, "birefringence_at_589_nm": 0.234, "abbe_number": 26, "onset_of_direct_absorption_at_1_per_μm_eV": 3.88, "onset_above_band_gap_eV": 0.03, "onset_of_direct_absorption_at_10_per_μm_eV": 3.88, "direct_absorption_at_589_nm_per_μm": 0, "efficiency_of_an_ideal_solar_cell_0.5_μm_thick_by_direct_absorption_percent": 0.1}, "structure": {"cell": {"a": 4.147, "b": 8.169, "c": 12.891, "alpha": 81.28, "beta": 87.98, "gamma": 80.08}, "sites": [["N", "2i", 0.1153, 0.3752, 0.2385], ["N", "2i", 0.3096, 0.2227, 0.2394], ["H", "2i", 0.0065, 0.1801, 0.4749], ["H", "2i", 0.1287, 0.0996, 0.0668], ["H", "2i", 0.1433, 0.3971, 0.6022], ["H", "2i", 0.3982, 0.409, 0.7064], ["H", "2i", 0.2534, 0.048, 0.6562], ["H", "2i", 0.3302, 0.7245, 0.8705], ["H", "2i", 0.3564, 0.941, 0.8342], ["H", "2i", 0.458, 0.1612, 0.987], ["H", "2i", 0.4462, 0.9033, 0.4391], ["H", "2i", 0.4098, 0.8699, 0.3074], ["H", "2i", 0.4452, 0.5286, 0.5818], ["Cu", "2i", 0.0499, 0.536, 0.1101], ["C", "2i", 0.0298, 0.6261, 0.6668], ["C", "2i", 0.0788, 0.2195, 0.3951], ["C", "2i", 0.2674, 0.482, 0.6381], ["C", "2i", 0.2916, 0.1932, 0.0516], ["C", "2i", 0.2955, 0.1257, 0.3334], ["C", "2i", 0.4845, 0.9535, 0.3572], ["C", "2i", 0.5019, 0.1851, 0.147], ["O", "2i", 0.1127, 0.3564, 0.0248], ["Cl", "2i", 0.0852, 0.7696, 0.1722]], "relaxed_in": "r²SCAN+rVV10", "starting_structure": "a measured one from the Crystallography Open Database"}, "ground_state": {"method": "r²SCAN+rVV10", "program": "dft", "energy_above_hull_meV_per_atom": 212, "magnetic_order": "antiferromagnetic"}, "notes_on_the_results": {"notes": ["Every transition is moved up by 2.08 eV, which makes the least direct gap 3.88 eV, as in HSE06. The band gap in HSE06 is 3.85 eV, and without phonons nothing is absorbed between the two.", "The transition across r²SCAN+rVV10's least direct gap, at a point near k = (−0.42, 0.19, 0.07), is weak: its Kane energy 2|p|²/m is 0.21 eV, as a mean over polarisations. No transition at that point up to 3.0 eV higher has a mean Kane energy of 1 eV. But absorption is strong just above that gap, so the transition across the least direct gap doesn't describe the edge.", "Some polarisation reaches 1 per μm at 3.88 eV, and at 4.81 eV all of them do, a spread of 0.93 eV. The first polarisation lies at 23° from c and the last at 15° from a, 87° apart. In between, the strongest absorption falls back to 0.00 per μm, at 4.06 eV.", "Up to 11 eV, the mean ε₂, smoothed by 0.1 eV, has peaks of 0.60 at 5.7 eV, 3.4 at 7.4 eV and 2.2 at 8.7 eV.", "The shift exceeds the gap that it corrects, so the strength of the absorption near the edge is uncertain. Where that absorption is strong, the index is uncertain too, even at long wavelengths. In a magnet one shift for all transitions is crude, and those within an ion's own shell, which colour many such crystals, are missing. Local fields, which are strong in a molecule or a molecular ion, would lower the index most along its bonds, and can halve the birefringence, though they hardly changed a carbonate's.", "The remaining notes are on the crystal's structure and ground state.", "Its volume ends 7% smaller than in the measured structure from which it began. The calculation leaves out thermal and zero-point expansion."]}, "run_times": {"this_property": ["HSE06 single point with band energies (46 atoms, 20 k-points, bands at 9 k-points, spin-polarised): 2.0 min on 16 vCPUs (AMD EPYC).", "r²SCAN+rVV10 single point with independent-particle optics (46 atoms, 108 k-points, 188 bands, k·p interpolation between the k-points, spin-polarised): 3.2 min on 16 vCPUs (AMD EPYC).", "r²SCAN+rVV10 single point with independent-particle optics (46 atoms, 108 k-points, 1 k-point for the optics, 59 empty bands, spin-polarised): 3.3 min on 16 vCPUs (AMD EPYC).", "Together these used 2.2 vCPU-hours."]}}